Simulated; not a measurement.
{"conductor": "Mo2N (fcc metal with ordered N in half of its octahedral holes)", "space_group": "I4_1/amd (141)", "shape": "a free-standing wire along [100]", "atoms_in_the_bare_cut's_repeat": "Mo12N6", "nominal_diameter_nm_at_r²SCAN's_lattice": 0.8, "series": ["The wires of Mo2N (fcc metal with ordered N in half of its octahedral holes) along [100]", "Conductors' bare wires of about 0.8 nm in diameter"], "about": "The ballistic conductance counts the channels that are open along the current, with the atoms at rest. It's the most that this perfect periodic structure could pass, with ideal contacts, and isn't a resistivity: a real line conducts far less once it's longer than a mean free path, and roughness can scatter its surface's states most.", "method": "Plane-wave PAW DFT in VASP, in r²SCAN, PBEsol, RPBE and PBEsol+SOC, at 450 eV, with the datasets N and Mo_pv, about 11 Å of vacuum and no dipole correction. The structure is r²SCAN's, and in PBEsol and RPBE it's scaled evenly to that method's own bulk volume, without being relaxed again. PBEsol+SOC adds spin–orbit coupling to PBEsol's converged potential, without further self-consistency. The self-consistent run, which gives the work function, has a Gaussian smearing of 0.06 eV, and k-points that span 60 Å or more. In its fixed potential we took the bands and their slopes at 43 k-points in r²SCAN, on a mesh that is 3 times as fine near the Fermi level. Our own script then continued each level linearly across its cell of that mesh, found the chemical potential at 300 K, and averaged the number of open channels over the electrons' energies. The bulk's values are calculated likewise, along the same direction. The nominal diameter and cross-section are those of a cylinder that holds the conductor's atoms at the bulk's mean volume for an atom. The excess energy is at 0 K, over as much of the bulk crystal as its atoms make. 1 fΩ m² is 10⁻¹⁵ Ω m², and one quantum is 77.5 µS.", "structure_found_by": "Of the round cuts of about this diameter through the crystal, we took the one that breaks the fewest bonds for its girth and keeps near the formula, by a count of bonds and not by DFT. It keeps r²SCAN's bulk lattice along its axis, in the shortest repeat. PBEsol relaxed all its atoms, both as cut and from a shaken start with no symmetry. The shaken one ended no lower, to within 7 meV, so r²SCAN then relaxed the other. Longer repeats and other packings weren't searched, so it needn't be the lowest form, and a real wire might reconstruct or break up. r²SCAN's relaxation has 0.1 eV of smearing, and k-points that span 80 Å or more. With those it also tried a start with parallel moments and one with mixed signs. No moment of 0.1 μB stayed that lowers the cell by 3 meV, so the final runs start with no spin. r²SCAN was also searched again with its final run's settings, from parallel and mixed moments, and the lowest settled state is taken if it's over 3 meV lower, in that method alone and with no further relaxation.", "tests": "Our sums gave free electrons' exact conductance within 1% in one, two and three dimensions, but they can miscount at a node or a small gap, usually upwards, unless the mesh there is very fine. Several metals' bulk conductances are within about 1% of those that a second code, our DFT code, gave by another method, and CoSi's and CuAl2's within 3%. A finer mesh moved most tested bulks' by at most about 1%. In six wires, of Cu, Ru, Mo, NiAl, CoSi and NbAs, a cutoff of 600 eV, 5 Å more vacuum or denser k-points in the self-consistent run moved r²SCAN's conductance by at most 1.3%, its excess energy by 0.2% and its work function by 0.09 eV (2%). Two other settings matter more. ", "lab_check": "The conductance hasn't been checked against measurements. The work functions missed our check, on 24 clean faces of ten elements, in films of 1.5 nm or more, against Derry, Kern and Worth's recommended values (as arXiv:1902.07811 quotes them). On average r²SCAN's were 0.28 eV (5.9%) off, PBEsol's 0.20 eV (4.2%) and RPBE's 0.41 eV (8.7%), mostly too low, where our mark was 5%. Their changes between faces were 38 to 43% off, against a mark of 35%, though about 89% had the right sign.", "doubts": ["Some of these results are doubtful; see the notes after them."], "results": {"r²SCAN": {"ballistic_conductance_along": {"[100]": {"in_quanta_of_2e2_over_h": 4.31, "per_area_of_the_cross_section_per_fOhm_m2": 0.66, "the_bulk's_per_fOhm_m2": 0.922, "over_the_bulk's": 0.716, "quanta_with_the_chemical_potential_shifted_by_eV": {"-0.2": 6.64, "-0.1": 5.89, "+0.1": 3.76, "+0.2": 4.9}, "conductivity_over_the_bulk's_if_all_states_had_one_lifetime": 0.793}}, "density_of_states_at_the_chemical_potential_per_eV_and_atom_of_the_conductor": 0.495, "the_bulk's_density_of_states": 0.662, "work_function_eV": 3.92, "excess_energy_eV_per_atom": 0.829, "excess_energy_per_nominal_surface_J_m2": 2.23}, "PBEsol": {"lengths_scaled_by": 0.9936, "ballistic_conductance_along": {"[100]": {"in_quanta_of_2e2_over_h": 4.43, "per_area_of_the_cross_section_per_fOhm_m2": 0.687, "the_bulk's_per_fOhm_m2": 0.954, "over_the_bulk's": 0.72, "quanta_with_the_chemical_potential_shifted_by_eV": {"-0.2": 6.93, "-0.1": 6.16, "+0.1": 3.92, "+0.2": 4.94}, "conductivity_over_the_bulk's_if_all_states_had_one_lifetime": 0.786}}, "density_of_states_at_the_chemical_potential_per_eV_and_atom_of_the_conductor": 0.501, "the_bulk's_density_of_states": 0.718, "work_function_eV": 3.98, "excess_energy_eV_per_atom": 0.895, "excess_energy_per_nominal_surface_J_m2": 2.44}, "RPBE": {"lengths_scaled_by": 1.0072, "ballistic_conductance_along": {"[100]": {"in_quanta_of_2e2_over_h": 4.32, "per_area_of_the_cross_section_per_fOhm_m2": 0.652, "the_bulk's_per_fOhm_m2": 0.923, "over_the_bulk's": 0.706, "quanta_with_the_chemical_potential_shifted_by_eV": {"-0.2": 6.89, "-0.1": 6.11, "+0.1": 3.93, "+0.2": 4.94}, "conductivity_over_the_bulk's_if_all_states_had_one_lifetime": 0.801}}, "density_of_states_at_the_chemical_potential_per_eV_and_atom_of_the_conductor": 0.521, "the_bulk's_density_of_states": 0.756, "work_function_eV": 3.78, "excess_energy_eV_per_atom": 0.673, "excess_energy_per_nominal_surface_J_m2": 1.78}, "PBEsol+SOC": {"lengths_scaled_by": 0.9936, "ballistic_conductance_along": {"[100]": {"in_quanta_of_2e2_over_h": 3.92, "per_area_of_the_cross_section_per_fOhm_m2": 0.609, "the_bulk's_per_fOhm_m2": 0.941, "over_the_bulk's": 0.647, "quanta_with_the_chemical_potential_shifted_by_eV": {"-0.2": 6.65, "-0.1": 5.84, "+0.1": 3.87, "+0.2": 4.81}, "conductivity_over_the_bulk's_if_all_states_had_one_lifetime": 0.662}}, "density_of_states_at_the_chemical_potential_per_eV_and_atom_of_the_conductor": 0.497, "the_bulk's_density_of_states": 0.723}}, "agreement_on_the_conductance_per_area": {"[100]": {"range_across_methods_as_percent_of_their_mean": 12, "it_is": "below the bulk's in every method"}}, "inside_the_wire": {"about": "In r²SCAN. The shares of the conductance along [100] weigh each state by its projections on the atoms' spheres, which favour d orbitals.", "a_bond_joins_atoms_of_the_ideal_cut_within_A": 2.51, "percent_of_the_bulk's_bonds_lost": 17, "mean_change_in_a_bond's_length_percent": 4.2, "widest_distance_across_between_nuclei_A": 7.7, "percent_of_atoms_that_lost_a_bond": 67, "percent_of_the_conductance_on_those": 58}, "structure_in_r²SCAN": {"repeat_A": [[4.2553, 0.0, 0.0]], "currents'_directions": {"[100]": [1.0, 0.0, 0.0]}, "atoms_A": [["Mo", 2.128, 4.625, 7.137], ["Mo", 0.0, 4.625, 8.885], ["N", 2.128, 2.427, 6.987], ["N", 0.0, 2.427, 9.035], ["Mo", 0.0, 2.681, 6.842], ["Mo", 2.128, 2.682, 9.179], ["N", 2.128, 6.823, 6.986], ["N", 0.0, 6.823, 9.035], ["Mo", 0.0, 6.568, 6.842], ["Mo", 2.127, 6.569, 9.179], ["Mo", 0.0, 4.625, 5.251], ["Mo", 2.128, 4.625, 10.77], ["N", 2.128, 4.624, 4.137], ["N", 0.0, 4.626, 11.884], ["Mo", 2.128, 2.914, 5.049], ["Mo", 0.0, 2.915, 10.972], ["Mo", 2.128, 6.335, 5.049], ["Mo", 0.0, 6.336, 10.972]]}, "notes_on_the_results": {"doubts": ["An atom moved by 0.9 Å from the ideal cut, so this has partly rebuilt itself, and may no longer have the named faces or the crystal's packing."]}, "run_times": ["r²SCAN relaxation of a bulk crystal, in VASP, 2 runs (6 atoms): 100 to 253 s each on 16 vCPUs (AMD EPYC).", "r²SCAN bands of a bulk crystal, in VASP (6 atoms): 854 s on 32 vCPUs (AMD EPYC).", "PBEsol relaxation of a bulk crystal, in VASP, 2 runs (6 atoms): 68 to 248 s each on 16 vCPUs (AMD EPYC).", "PBEsol bands of a bulk crystal, in VASP (6 atoms): 453 s on 32 vCPUs (AMD EPYC).", "RPBE relaxation of a bulk crystal, in VASP, 2 runs (6 atoms): 70 to 256 s each on 16 vCPUs (AMD EPYC).", "RPBE bands of a bulk crystal, in VASP (6 atoms): 467 s on 32 vCPUs (AMD EPYC).", "PBEsol bands with spin–orbit coupling of a bulk crystal, in VASP (6 atoms): 1,297 s on 32 vCPUs (AMD EPYC).", "PBEsol relaxation of a wire, in VASP, 2 runs (18 atoms): 615 to 667 s each on 32 vCPUs (Intel Xeon).", "r²SCAN relaxation of a wire, in VASP (18 atoms): 700 s on 32 vCPUs (Intel Xeon).", "r²SCAN single point of a wire, in VASP, 4 runs (18 atoms): 517 to 909 s each on 32 vCPUs (AMD EPYC, Intel Xeon).", "r²SCAN bands of a wire, in VASP (18 atoms): 1,486 s on 32 vCPUs (AMD EPYC).", "r²SCAN single point of a bulk crystal, in VASP (6 atoms): 336 s on 16 vCPUs (Intel Xeon).", "PBEsol bands of a wire, in VASP (18 atoms): 432 s on 32 vCPUs (AMD EPYC).", "PBEsol single point of a bulk crystal, in VASP (6 atoms): 181 s on 16 vCPUs (Intel Xeon).", "RPBE bands of a wire, in VASP (18 atoms): 401 s on 32 vCPUs (Intel Xeon).", "RPBE single point of a bulk crystal, in VASP (6 atoms): 168 s on 16 vCPUs (Intel Xeon).", "PBEsol bands with spin–orbit coupling of a wire, in VASP (18 atoms): 1,710 s on 32 vCPUs (AMD EPYC)."]}